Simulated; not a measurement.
{"formula": "BaSrCaSeO6", "space_group": "F-43m", "property": "infrared spectrum", "method": {"name": "r²SCAN, from the harmonic vibrations at Γ and the Born charges", "program": "dft", "known_error": "In our tests of r²SCAN on 200 measured infrared and Raman lines of 41 crystals, half of the frequencies were within 1.6% and nine in ten within 7%, soft ones worst, but no intensity was compared with a measurement."}, "notes": ["By symmetry, the optical modes are A1 + E, seen in Raman spectra alone; 6T2, seen in both Raman and infrared spectra; and 2T1, seen in neither.", "Only a few kinds of bond are examined in naming a mode's motion, so it may also stretch others.", "The lines are at their harmonic, transverse frequencies. Stability away from Γ wasn't calculated. Intensities are areas, averaged over directions and for a mole of the formula as it's written. A relative one has the largest as 100, and is null where symmetry forbids the line. Only the main shares of the kinetic energy are given.", "The remaining notes are on the crystal's structure and ground state.", "The gap in r²SCAN is typically 20 to 30% too narrow, by our tests."], "caution": "Some of these results are doubtful; see the notes after them.", "values": {"infrared_active_lines": 6, "strongest_line_cm-1": 450, "its_intensity_km_per_mol": 2039, "total_intensity_km_per_mol": 7335, "highest_polar_longitudinal_frequency_cm-1": 720, "lines": [{"frequency_cm-1": 31, "symmetry": "T1", "relative_intensity": null, "raman_active": false, "kinetic_energy": "O 100%", "motion": "turns SeO₆ groups"}, {"frequency_cm-1": 100, "symmetry": "T2", "relative_intensity": 26, "raman_active": true, "kinetic_energy": "Sr 78%"}, {"frequency_cm-1": 142, "symmetry": "T2", "relative_intensity": 26, "raman_active": true, "kinetic_energy": "Ba 63%, O 18%"}, {"frequency_cm-1": 277, "symmetry": "T2", "relative_intensity": 78, "raman_active": true, "kinetic_energy": "Ca 81%, O 17%"}, {"frequency_cm-1": 314, "symmetry": "T1", "relative_intensity": null, "raman_active": false, "kinetic_energy": "O 100%", "motion": "bends SeO₆ groups"}, {"frequency_cm-1": 450, "symmetry": "T2", "relative_intensity": 100, "raman_active": true, "kinetic_energy": "Se 50%, O 47%", "motion": "bends SeO₆ groups"}, {"frequency_cm-1": 464, "symmetry": "T2", "relative_intensity": 33, "raman_active": true, "kinetic_energy": "O 91%", "motion": "bends SeO₆ groups"}, {"frequency_cm-1": 553, "symmetry": "E", "relative_intensity": null, "raman_active": true, "kinetic_energy": "O 100%", "motion": "stretches Se–O antisymmetrically"}, {"frequency_cm-1": 623, "symmetry": "T2", "relative_intensity": 96, "raman_active": true, "kinetic_energy": "O 95%", "motion": "stretches Se–O antisymmetrically"}, {"frequency_cm-1": 745, "symmetry": "A1", "relative_intensity": null, "raman_active": true, "kinetic_energy": "O 100%", "motion": "stretches Se–O symmetrically"}]}, "structure": {"cell": {"a": 8.111}, "sites": [["Ba", "4a", 0, 0, 0], ["Sr", "4b", 0.5, 0.5, 0.5], ["Ca", "4c", 0.25, 0.25, 0.25], ["Se", "4d", 0.75, 0.75, 0.75], ["O", "24g", 0.5273, 0.25, 0.25]], "relaxed_in": "r²SCAN", "starting_structure": "a calculated one from the Materials Project"}, "ground_state": {"method": "r²SCAN", "program": "dft", "energy_above_hull_meV_per_atom": 10, "magnetic_order": "none"}, "notes_on_the_results": {"notes": ["The second strongest line, at 623 cm⁻¹, is 96% as strong as the strongest, so a small error could make them change places.", "The Born charges, as means over directions and each element's atoms, are 2.71 for Ba, 2.56 for Sr, 2.83 for Ca, 4.90 for Se and −2.17 for O. A line's dipole needn't follow from the mean Born charges, since their principal values run from −2.94 to −1.68 for O. A flat surface's strongest phonon polariton, at which the permittivity is −1, lies at 693 cm⁻¹, and most of its motion is that of lines of higher frequency than the one at 450 cm⁻¹.", "The lowest vibration at Γ, at 31 cm⁻¹, is too near zero to tell whether the crystal would distort.", "The remaining notes are on the crystal's structure and ground state.", "Learned potentials relaxed some other structures of this formula and put them higher, and DFT didn't calculate them, so one may still be lower."]}, "run_times": {"this_property": ["r²SCAN DFPT Γ-point phonons, permittivity and Born charges with their ground state (10 atoms, 4×4×4 k-mesh, further k-points of its own for the field's response): 39 s on 4 vCPUs (AMD EPYC)."]}}